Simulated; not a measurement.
{"formula": "V5O9", "space_group": "P1", "property": "band gap and magnetic moments under pressure", "method": {"name": "r²SCAN+U (U = 1 eV on V), from cells of slightly less and more volume with the shape and atoms relaxed, at 0 K", "program": "dft", "known_error": "In our tests of r²SCAN on nine mostly stiff crystals without moments, the gap's dE/d ln V was on average 1.0 eV from the measured one and its dE/dP 7 meV per GPa, though a soft crystal's error per GPa can be many times that, and those tests say nothing of a magnet's slopes."}, "notes": ["The remaining notes are on the crystal's structure and ground state.", "In our tests on oxides, the gap in r²SCAN with a U missed measured ones by 0.5 eV on average, and was about as often too wide as too narrow.", "r²SCAN+U can choose the wrong magnetic order, or give one to a crystal that really has none."], "values": {"gap_slope_with_pressure_meV_per_GPa": -19.8, "gap_slope_with_log_volume_eV": 3.96, "least_direct_gap_slope_with_log_volume_eV": 3.94, "log_moment_slope_with_log_volume": 0.24, "hydrostatic_bulk_modulus_GPa": 201}, "structure": {"cell": {"a": 5.526, "b": 6.953, "c": 8.396, "alpha": 70.44, "beta": 74.4, "gamma": 71.83}, "sites": [["V", "1a", 0, 0, 0], ["V", "1a", 0.0072, 0.4935, 0.0093], ["V", "1a", 0.2795, 0.1852, 0.5772], ["V", "1a", 0.2785, 0.6793, 0.5817], ["V", "1a", 0.5436, 0.8615, 0.161], ["V", "1a", 0.5555, 0.3557, 0.1603], ["V", "1a", 0.6389, 0.3403, 0.7796], ["V", "1a", 0.6372, 0.8236, 0.7958], ["V", "1a", 0.9133, 0.0202, 0.3887], ["V", "1a", 0.9241, 0.5321, 0.3704], ["O", "1a", -0.0056, 0.6831, 0.7843], ["O", "1a", 0.0219, 0.7202, 0.4483], ["O", "1a", 0.1831, 0.9818, 0.5077], ["O", "1a", 0.2153, 0.9748, 0.1641], ["O", "1a", 0.2507, 0.9916, 0.8274], ["O", "1a", 0.2896, 0.3678, 0.3512], ["O", "1a", 0.3301, 0.3797, 1.0036], ["O", "1a", 0.3651, 0.3745, 0.6667], ["O", "1a", 0.5252, 0.6401, 0.7231], ["O", "1a", 0.5525, 0.674, 0.3842], ["O", "1a", 0.5891, 0.6455, 0.047], ["O", "1a", 0.6513, 0.029, 0.5602], ["O", "1a", 0.6863, 0.0276, 0.9107], ["O", "1a", 0.6978, 0.0438, 0.2175], ["O", "1a", 0.8574, 0.3096, 0.9497], ["O", "1a", 0.8726, 0.3309, 0.2594], ["O", "1a", 0.8977, 0.3305, 0.6093], ["O", "1a", 0.9623, 0.7158, 0.1194]], "relaxed_in": "r²SCAN+U (U = 1 eV on V)", "starting_structure": "a calculated one from the Materials Project"}, "ground_state": {"method": "r²SCAN+U", "program": "dft", "energy_above_hull_meV_per_atom": 0, "band_gap_eV": 0.31, "magnetic_order": "ferromagnetic"}, "notes_on_the_results": {"notes": ["With 1% less and more volume (steps of 0.01 in ln V), and the shape and atoms relaxed, in the same magnetic order, the pressure changes by +2.06 and −1.96 GPa, which is a bulk modulus of 201 GPa. Each 1% of volume changes a by 0.33%, b by 0.34% and c by 0.34%, and the angles too.", "The r²SCAN+U gap changes by −38 meV when squeezed and by +41 meV when stretched, so dE/d ln V is 3.96 eV and dE/dP is −19.8 meV per GPa.", "The least direct gap changes by −38 meV when squeezed and by +40 meV when stretched, so its dE/d ln V is 3.94 eV and its dE/dP is −19.6 meV per GPa.", "The integral of the spin density's size, which is 0.59 μB per atom, changes by −0.24% when squeezed and by +0.25% when stretched, so d ln m/d ln V is 0.24. The net moment doesn't change."]}, "run_times": {"this_property": ["r²SCAN+U relaxation in a fixed cell, 9 runs (28 atoms, 160 k-points, spin-polarised): from 2.2 min (1 step) to 8.9 min (7 steps) on 16 vCPUs (AMD EPYC), summing to 60 min.", "r²SCAN+U single point with band energies, 3 runs (28 atoms, 160 k-points, bands at 73 k-points, spin-polarised): 96 s to 1.8 min each on 16 vCPUs (AMD EPYC), summing to 5.0 min.", "Together these used 17 vCPU-hours."]}}